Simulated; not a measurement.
{"formula": "BaMnCl5", "space_group": "Cc", "property": "relaxed structure and formation energy", "method": {"name": "r²SCAN+U+rVV10 (U = 1.7 eV on Mn)", "program": "dft", "known_error": "On oxides and halides with a U in our tests, it missed measured formation enthalpies by 0.03 eV per atom and volumes by 2% on average. Its competing phases and elements may have used any of our builds. Put on one zero, their energies agreed within 0.13 meV per atom in nine of ten, but about one magnetic run in fifty ended in another state."}, "notes": ["A learned potential took the relaxation's first steps, and DFT finished it. No distortion of lower symmetry was looked for, except any that an order of spins or orbitals brings, so the crystal may be unstable against one.", "The hull is built from a list of measured and predicted phases of these elements, in the same method. Most of those were relaxed by a learned potential and then loosely by DFT, which in a few left the potential's cell as it was.", "The energies of the metals with a U, and of O₂, F₂ and Cl₂, each have a shift that is fitted to measured formation enthalpies.", "A label such as Cl1 counts that element's sites, in the structure's order.", "The formation energy is relative to bcc Ba, Mn's fitted energy and Cl₂'s fitted energy.", "Our list of phases has no other structure of this formula, so none was compared.", "Its gap is called direct or indirect in the zone of the magnetic cell, which is twice as large as the crystal's primitive cell and folds its bands.", "In our tests on five chlorides and bromides, the gap in r²SCAN with a U was up to 1.5 eV too narrow.", "r²SCAN+U+rVV10 can choose the wrong magnetic order, or give one to a crystal that really has none."], "caution": "Some of these results are doubtful; see the notes after them.", "values": {"formation_energy_eV_per_atom": -1.971, "energy_above_hull_meV_per_atom": 12, "band_gap_eV": 1.38, "gap_is_direct": false, "least_direct_gap_eV": 1.41, "density_g_per_cm3": 3.54, "volume_Å3_per_atom": 24.79, "magnetic_order": "antiferromagnetic", "kind_of_order_is_decided_in_this_method": true, "net_moment_μB_per_formula_unit": 0.0, "dimensions_of_bonding": 3, "is_polar": true, "nearest_neighbours_Å": {"Mn–Cl": 2.27, "Ba–Cl": 3.16}, "neighbours": {"Ba": "10 Cl at 3.16 to 3.63 Å [2 more Cl at 4.06 to 4.07 Å]", "Mn": "6 Cl (4 at 2.27 to 2.29, 1 at 2.57 and 1 at 2.98 Å) [MnCl₆ octahedron, uneven bonds, angles 80 to 99°]", "Cl1, Cl2, Cl3 and Cl4": "1 Mn at 2.27 to 2.29 Å and 2 Ba at 3.16 to 3.63 Å", "Cl5": "2 Mn at 2.57 and 2.98 Å and 2 Ba at 3.20 and 3.26 Å"}, "lowest_mixture_of_other_formulas": [{"formula": "MnCl3", "space_group": "P-1", "share_of_atoms": 0.571, "formation_energy_eV_per_atom": -1.253, "structure_is_by_analogy": true}, {"formula": "BaCl2", "space_group": "Pnma", "share_of_atoms": 0.429, "formation_energy_eV_per_atom": -2.955, "structure_is_from": "the Materials Project"}], "energy_above_that_mixture_meV_per_atom": 12}, "structure": {"cell": {"a": 10.875, "b": 6.453, "c": 11.077, "beta": 116.77}, "sites": [["Ba", "4a", 0, 0.0254, 0], ["Mn", "4a", -0.0003, 0.4972, 0.26], ["Cl", "4a", 0.1262, 0.1993, 0.2988], ["Cl", "4a", 0.1947, 0.3108, 0.8612], ["Cl", "4a", 0.307, 0.1901, 0.6344], ["Cl", "4a", 0.3757, 0.2993, 0.1996], ["Cl", "4a", 0.4961, 0.0305, 0.9902]], "relaxed_in": "r²SCAN+U+rVV10 (U = 1.7 eV on Mn)", "before_relaxation": {"source": "a calculated one from the Alexandria database", "space_group": "Cc", "cell": {"a": 11.171, "b": 6.547, "c": 11.589, "beta": 117.63}, "sites": [["Ba", "4a", 0, 0.0308, 0], ["Mn", "4a", 0.0028, 0.4948, 0.268], ["Cl", "4a", 0.1229, 0.202, 0.2921], ["Cl", "4a", 0.1982, 0.3237, 0.8596], ["Cl", "4a", 0.3116, 0.1759, 0.6315], ["Cl", "4a", 0.3873, 0.297, 0.2051], ["Cl", "4a", 0.4947, 0.0365, 0.9763]]}}, "notes_on_the_results": {"notes": ["Through its 10 Cl, Ba shares faces with 2 Mn, edges with 2 Ba and 2 Mn, and corners with 6 Ba and 2 Mn. Through its 6 Cl, Mn shares faces with 2 Ba, edges with 2 Ba, and corners with 2 Ba and 2 Mn (Mn–Cl–Mn 172°).", "The relaxed crystal is itself among the listed phases, one from Alexandria.", "Occupations of the d shells' natural orbitals, out of 1 for each spin, with U = 1.7 eV on Mn: Mn, majority 1.00 × 3, 0.99, 0.61 and minority 0.27, 0.13, 0.07 × 2, 0.05.", "The electrons with a U may settle in several states, and this is the lowest that a search found in this cell."]}, "run_times": {"relaxation_and_ground_state": ["The learned potential PET-OMat, first guess at the structure, which DFT may not use (14 atoms): 11 s on 4 vCPUs (Intel Xeon).", "r²SCAN+U+rVV10 single point, 4 runs (14 atoms, spin-polarised): from 39 s (30 k-points, light settings) to 48 s (24 k-points) on 4 vCPUs (Intel Xeon), summing to 2.8 min.", "r²SCAN+U+rVV10 single point, 14 runs (spin-polarised): from 5 s (14 atoms, 36 k-points, light settings) to 29 s (28 atoms, 60 k-points) on 16 vCPUs, summing to 3.7 min.", "r²SCAN+U+rVV10 search for the lowest filling of the orbitals (14 atoms, 9 k-points, spin-polarised, light settings): 99 s on 4 vCPUs (Intel Xeon).", "r²SCAN+U+rVV10 search for the lowest filling of the orbitals (28 atoms, 9 k-points, spin-polarised, light settings): 18 s on 16 vCPUs (AMD EPYC).", "r²SCAN+U+rVV10 relaxation, 3 runs (14 atoms, spin-polarised): from 10 s (30 k-points, 3 steps) to 39 s (120 k-points, 2 steps) on 16 vCPUs, summing to 63 s.", "r²SCAN+U+rVV10 single point with band energies, 3 runs (28 atoms, 60 k-points, spin-polarised): from 46 s (bands at 55 k-points) to 90 s (bands at 32 k-points) on 16 vCPUs, summing to 3.6 min.", "Together these used 2.6 vCPU-hours."]}}